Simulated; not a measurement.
{"formula": "AgCo2GaF8", "space_group": "C2/m", "property": "effective masses", "method": {"name": "r²SCAN+U without spin–orbit coupling or phonons, as the bare bands' conductivity masses, averaged over each edge's carriers at 300 K", "program": "The DFT code and BoltzTraP2 26.3.1"}, "notes": ["A carrier's mass is the harmonic mean over directions.", "The distance to the next band is the least at one k-point, among the states within 0.1 eV of the edge.", "The moments are held in their order, which a real crystal may have lost at 300 K. Another order, even of nearly the same energy, can halve or double a heavy mass.", "Values are capped at 50 mₑ. A heavier mass is only rough, and the interpolation's noise can make it far too light.", "These masses can depend strongly on the U, and with the same U two codes differed by a quarter in one of our tests. Real carriers in such a crystal may hop as small polarons, which are left out.", "Coordinates of k are in the reciprocal axes of the conventional cell.", "The remaining notes are on the crystal's structure and ground state.", "In our tests on five chlorides and bromides, the gap in r²SCAN with a U was up to 1.5 eV too narrow. We have tested no fluoride, whose gap may be several eV too narrow.", "r²SCAN+U can choose the wrong magnetic order, or give one to a crystal that really has none.", "With a U, an order of the d orbitals can distort a crystal far more than it really does."], "caution": "Some of these results are doubtful; see the notes after them.", "structure": {"cell": {"a": 6.673, "b": 6.845, "c": 6.606, "beta": 90.35}, "sites": [["Ag", "2a", 0, 0, 0], ["Co", "4i", 0.4992, 0, 0.2511], ["Ga", "2c", 0, 0, 0.5], ["F", "4g", 0, 0.3266, 0], ["F", "4h", 0, 0.2864, 0.5], ["F", "4i", 0.2021, 0, 0.6989], ["F", "4i", 0.2027, 0, 0.3039]], "relaxed_in": "r²SCAN+U (U = 2.3 eV on Co)", "starting_structure": "a calculated one from the Alexandria database"}, "values": {"electron_mass_mₑ": 0.5, "electron_masses_by_direction_mₑ": {"along b": 0.48, "at 3° from the normal to the ab plane": 0.5, "at 3° from a": 0.53}, "electron_density_of_states_mass_mₑ": 0.5, "effective_density_of_conduction_states_at_300_K_per_cm3": 8.8e+18, "conduction_bottom_at": "Γ", "distance_to_the_next_conduction_band_of_its_spin_eV": 0.34, "hole_mass_mₑ": 4.2, "hole_masses_by_direction_mₑ": {"along b": 1.7, "along c": 8.2, "along a": "over 50"}, "hole_density_of_states_mass_mₑ": 11, "effective_density_of_valence_states_at_300_K_per_cm3": 9.1e+20, "valence_top_at": "zone-boundary point k = (0.5, 0.5, −0.5)", "distance_to_the_next_valence_band_of_its_spin_eV": 0.57}, "ground_state": {"method": "r²SCAN+U", "program": "dft", "energy_above_hull_meV_per_atom": 75, "magnetic_order": "antiferromagnetic"}, "notes_on_the_results": {"notes": ["Holes, whose edge lies at the zone-boundary point k = (0.5, 0.5, −0.5): 1.70 mₑ along b, 8.21 along c and 150 along a, with a harmonic mean of 4.18. Their density-of-states mass, with all bands and valleys, is 11.0 mₑ. At the edge's own wavevector, the next band of its spin lies 0.87 eV lower. Among the states within 0.1 eV of the edge, that vertical distance falls to about 0.57 eV.", "The gap of these bands, 2.02 eV, is well under HSE06's, 3.52, but HSE06 can overstate the gaps of such compounds, so either may be the nearer.", "The remaining notes are on the crystal's structure and ground state.", "The crystal's structure is within 0.1 Å of space group Cmmm.", "The crystal's relaxation began in space group Cmmm with 12 atoms in the primitive cell, and didn't keep that symmetry."], "on_the_method": {"known_error": "We have no test on magnets or on bands as narrow as its holes', whose masses depend strongly on the functional and the U, and whose real carriers often hop as small polarons."}}, "run_times": {"this_property": ["r²SCAN+U single point with band energies, 5 runs (12 atoms, 256 k-points, spin-polarised): from 22 s (bands at 109 k-points) to 43 s (bands at 320 k-points) on 16 vCPUs (AMD EPYC), summing to 2.8 min.", "BoltzTraP2, band interpolation and Boltzmann transport (12 atoms, 6 bands, 528 irreducible k-points): 7 s on 4 vCPUs (Intel Xeon).", "Together these used 45 vCPU-minutes."]}}